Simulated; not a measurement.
{"formula": "ZnSnVF6", "space_group": "P-31c", "property": "magnetic ordering temperature, exchange couplings and magnons", "method": {"name": "r²SCAN+U (U = 1 eV on V) fit to collinear orders' energies, with a classical Monte Carlo", "program": "The DFT code and UppASD 6.0.2", "known_error": "On oxides and fluorides with a U it was mostly too low, and came within a quarter of the measured ordering temperature for 7 of 9 in our first test but only 1 of 11 in a second, where it gave 0.1 to 2 times the measured one, and it was far too high for a ferromagnetic iodide."}, "notes": ["These values belong to the calculated collinear order, which may well not be the real one, and another order would have others.", "The couplings are from the energies of collinear orders, with the relaxed crystal held. 10 runs were made, in cells of up to 36 atoms. The k-meshes have 20 to 48 points.", "The magnons are from linear spin-wave theory without anisotropy.", "The Curie–Weiss temperature is much rougher than an ordering temperature, and can have the wrong sign where couplings compete.", "A coupling's neighbours are the number of such pairs that an atom of its first site has, on average.", "With the same couplings, quantum spins S would have mean-field and Curie–Weiss temperatures (S + 1)/S times as large as these classical ones.", "With a U the couplings and magnons may still be too strong. Classical spins order too low, which can hide that in the temperature.", "The values leave out spin–orbit coupling.", "The remaining notes are on the crystal's structure and ground state.", "In our tests on five chlorides and bromides, the gap in r²SCAN with a U was up to 1.5 eV too narrow. We have tested no fluoride, whose gap may be several eV too narrow.", "r²SCAN+U can choose the wrong magnetic order, or give one to a crystal that really has none."], "caution": "The crystal's structure or ground state is in some doubt; see the notes after the results.", "values": {"curie_temperature_K": 0.9, "mean_field_temperature_K": 1.1, "curie_weiss_temperature_K": 1.1, "model_keeps_the_order": true, "magnon_bandwidth_meV": 0.29, "spin_wave_stiffness_meV_Å2": 1.5, "exchange_stiffness_pJ_per_m": 0.01, "mean_spins_with_what_they_induce_μB": {"V": 3.0}, "chief_couplings": [{"pair": "V–V", "distance_Å": 5.42, "neighbours": 6, "J_meV": 0.02}, {"pair": "V–V", "distance_Å": 5.96, "neighbours": 6, "J_meV": 0.0}, {"pair": "V–V", "distance_Å": 8.06, "neighbours": 6, "J_meV": 0.02}]}, "structure": {"cell": {"a": 5.416, "c": 10.153}, "sites": [["Zn", "2c", "1/3", "2/3", 0.25], ["Sn", "2b", 0, 0, 0], ["V", "2d", "2/3", "1/3", 0.25], ["F", "12i", 0.0072, 0.362, 0.1414]], "relaxed_in": "r²SCAN+U (U = 1 eV on V)", "starting_structure": "a calculated one from the Alexandria database"}, "ground_state": {"method": "r²SCAN+U", "program": "dft", "energy_above_hull_meV_per_atom": 76, "magnetic_order": "ferromagnetic", "kind_of_order_is_decided_in_this_method": false}, "notes_on_the_results": {"notes": ["They are fitted to E = −Σ J e·e over pairs of unit vectors, so a positive J favours parallel spins. There are 3 couplings, out to 8.1 Å, which take in those of longer bonds. The fit misses the energies by 0.00 meV per spin, where those energies span 0.22 meV per spin.", "All of one atom's couplings add up to: V +0.27 meV.", "In the model this order is stable against every small turn, so no spiral, canting or other order lies lower.", "The remaining notes are on the crystal's structure and ground state.", "The magnetic order is undecided, since the lowest states are too close to rank with confidence.", "The gap depends on the order: in r²SCAN+U and on the same k-points, another state, with opposed spins and no net moment, has a gap that is 0.11 eV wider."]}, "run_times": {"this_property": ["r²SCAN+U single point, 2 runs (18 atoms, 48 k-points, spin-polarised): 16 s each on 4 vCPUs (AMD EPYC).", "r²SCAN+U single point, 8 runs (36 atoms, spin-polarised): from 12 s to 22 s (both of those: 20 k-points) on 16 vCPUs (AMD EPYC), summing to 2.1 min.", "UppASD, classical Heisenberg Monte Carlo temperature scan with the model's ground state and spin waves (2 spins and 18 couplings per cell, supercells of some thousands of spins): 15 s on 16 vCPUs (Intel Xeon).", "Together these used 41 vCPU-minutes."]}}